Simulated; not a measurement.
{"formula": "Pb2(HF2)(PF6)F2", "space_group": "P-1", "property": "refractive index and optical absorption", "method": {"name": "r²SCAN+rVV10 by independent particles, moved to HSE06's gap, without excitons, local fields, phonons or spin–orbit coupling", "program": "dft", "known_error": "In our tests on 54 crystals with direct gaps over 1.2 eV, it missed the refractive index measured below the gap by 3% on average, while Abbe numbers were about a quarter too high, and absorption near the edge was often only half the measured."}, "notes": ["Local fields would lower the index and the absorption most for light polarised perpendicular to its layers. In our tests on four layered semiconductors, that index less the one within the layers was 0.2 to 0.6 too high, so a large birefringence may be half the real one, and a small one many times too small or of the wrong sign. If p, d or f levels of Pb form a band edge, spin–orbit coupling mixes them, which can brighten a weak or forbidden transition, though not one that parity forbids, and can shrink the spread between polarisations.", "The onsets share the error of HSE06's gap. In our tests on ten halides of Tl or Pb, HSE06 without spin–orbit coupling missed the measured gap by 0.3 eV on average, either way.", "In our tests on five halides of Tl or Pb, HSE06's gap with the coupling was 0.4 to 1.0 eV narrower than the measured one.", "Coordinates of k are in the reciprocal axes of the conventional cell.", "The remaining notes are on the crystal's structure and ground state.", "Without spin–orbit coupling, the gap in r²SCAN+rVV10 of a halide of Tl or Pb is typically about 10% too narrow.", "With spin–orbit coupling a gap in r²SCAN+rVV10 is usually too narrow, so it needn't be nearer the real one than the gap without."], "caution": "Some of these results are doubtful; see the notes after them.", "structure": {"cell": {"a": 4.527, "b": 4.704, "c": 8.717, "alpha": 86.41, "beta": 76.56, "gamma": 81.91}, "sites": [["Pb", "2i", 0.3289, 0.5304, 0.3093], ["P", "1a", 0, 0, 0], ["H", "1f", 0.5, 0, 0.5], ["F", "2i", 0.073, 0.1007, 0.1599], ["F", "2i", 0.1565, 0.2634, 0.9011], ["F", "2i", 0.2126, 0.5209, 0.5842], ["F", "2i", 0.3253, 0.797, 0.963], ["F", "2i", 0.392, 0.0253, 0.3936]], "relaxed_in": "r²SCAN+rVV10", "starting_structure": "a calculated one from the Materials Project"}, "values": {"refractive_index_at_long_wavelengths": 1.62, "electronic_permittivity": 2.62, "refractive_index_at_589_nm": 1.64, "refractive_index_at_589_nm_by_polarisation": {"at 33° from b": 1.62, "at 56° from a": 1.63, "at 38° from a": 1.66}, "birefringence_at_long_wavelengths": 0.039, "birefringence_at_589_nm": 0.04, "abbe_number": 53, "onset_of_direct_absorption_at_1_per_μm_eV": 7.23, "onset_above_band_gap_eV": 0.26, "onset_of_direct_absorption_at_10_per_μm_eV": 7.41, "direct_absorption_at_589_nm_per_μm": 0, "efficiency_of_an_ideal_solar_cell_0.5_μm_thick_by_direct_absorption_percent": 0.0}, "ground_state": {"method": "r²SCAN+rVV10", "program": "dft", "energy_above_hull_meV_per_atom": 0, "magnetic_order": "none"}, "notes_on_the_results": {"notes": ["Every transition is moved up by 0.92 eV, which makes the least direct gap 6.97 eV, as in HSE06. That is also its band gap.", "The transition across r²SCAN+rVV10's least direct gap, at the zone-boundary point k = (0, 0.5, 0), is forbidden or nearly so: its Kane energy 2|p|²/m is under 0.01 eV. The first transition at that point whose mean Kane energy is 1 eV or more lies 0.76 eV higher.", "Some polarisation reaches 1 per μm at 7.10 eV, and at 7.28 eV all of them do, a spread of 0.17 eV. The first polarisation lies at 22° from b and the last at 42° from a, 82° apart.", "Up to 14 eV, the mean ε₂, smoothed, has peaks of 4.8 at 7.8 eV and 4.4 at 9.6 eV.", "Spin–orbit coupling, which is left out, narrows the least direct gap by 0.50 eV, and may move the onsets by as much."]}, "run_times": {"this_property": ["HSE06 single point with band energies (14 atoms, 32 k-points, bands at 6 k-points): 16 s on 16 vCPUs (AMD EPYC).", "r²SCAN+rVV10 single point with independent-particle optics, 2 runs (14 atoms, 108 k-points): 13 s (1 k-point for the optics, 28 empty bands) and 58 s (43 empty bands) on 16 vCPUs (AMD EPYC).", "Together these used 23 vCPU-minutes."]}}